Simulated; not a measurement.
{"material": "amorphous Fe₆₀Co₂₇Ta₇B₆", "nominal_atomic_percent": {"B": 6.0, "Co": 27.0, "Fe": 60.0, "Ta": 7.0}, "how_its_cells_were_made": "The learned potential PET-OMat-S 1.0 cooled 4 melts of about 100 atoms (starting temperature 2600 to 2900 K) at 72 to 80 K/ps, with its pressure corrected to DFT's, to 45% of their starting temperature, and then to 300 K in a few ps. VASP, in r²SCAN at one k-point, with collinear spin from a ferromagnetic start, then relaxed each glass's atoms and volume at 0 K. So fast a quench leaves more disorder than a real glass has, and the composition may really crystallise or unmix.", "cell": "Number 1 of 4. One cell's values scatter about the glass's.", "atoms_in_the_cell": {"B": 6, "Co": 27, "Fe": 60, "Ta": 7}, "structure": {"method": "A learned potential's quench, relaxed in r²SCAN by VASP.", "cubic_cell_side_angstrom": 10.555, "positions_angstrom": {"B": [[3.32, 2.93, 2.26], [1.08, 6.16, 9.03], [6.62, 5.01, 3.77], [7.0, 3.27, 8.84], [2.34, 5.84, 1.36], [10.09, 3.74, 6.93]], "Co": [[10.33, 2.5, 2.54], [4.52, 5.18, 7.84], [1.34, 1.32, 8.65], [5.31, 1.25, 6.07], [7.42, 4.2, 0.08], [9.62, 7.31, 3.73], [7.37, 6.74, 3.37], [10.0, 8.19, 6.05], [4.22, 9.9, 2.25], [8.27, 1.52, 3.25], [3.96, 7.22, 1.63], [1.46, 7.13, 2.57], [10.36, 5.79, 7.34], [3.07, 0.91, 6.66], [8.43, 2.07, 1.01], [2.8, 5.21, 9.89], [1.92, 9.45, 2.1], [2.75, 0.17, 0.08], [1.62, 3.85, 1.44], [8.79, 9.77, 4.66], [3.36, 6.19, 5.63], [0.54, 10.0, 0.07], [10.1, 7.49, 9.64], [0.67, 10.34, 6.42], [6.12, 7.59, 7.76], [4.94, 7.91, 5.76], [8.89, 0.56, 9.7]], "Fe": [[9.81, 1.53, 7.32], [8.0, 3.46, 6.97], [6.31, 2.81, 1.99], [7.3, 7.04, 9.81], [5.01, 6.41, 3.67], [6.18, 5.43, 1.61], [8.22, 8.9, 2.61], [9.81, 0.15, 1.96], [2.21, 0.23, 4.37], [1.25, 2.38, 6.34], [2.15, 5.23, 7.44], [4.35, 10.04, 4.86], [9.78, 3.97, 0.77], [0.33, 1.84, 0.19], [5.9, 8.69, 3.55], [1.74, 2.89, 3.88], [8.22, 4.09, 2.76], [5.52, 3.1, 7.48], [7.53, 7.74, 5.47], [2.72, 5.33, 3.47], [8.56, 9.0, 0.07], [8.48, 9.78, 7.21], [4.01, 4.61, 1.32], [5.92, 5.51, 5.83], [4.73, 4.02, 3.49], [8.61, 7.44, 7.78], [6.27, 0.54, 3.65], [10.37, 8.26, 1.54], [1.0, 4.58, 5.51], [4.33, 1.12, 8.98], [0.55, 5.82, 0.42], [4.99, 6.37, 10.05], [4.59, 9.26, 10.26], [6.73, 9.62, 9.1], [6.84, 5.26, 8.24], [7.13, 1.23, 7.85], [2.55, 8.9, 6.07], [8.14, 1.16, 5.63], [10.37, 9.6, 8.51], [9.22, 5.28, 9.27], [2.44, 9.81, 8.44], [3.16, 8.15, 3.8], [8.97, 2.86, 9.18], [4.73, 9.76, 7.49], [4.14, 1.72, 3.78], [2.82, 2.63, 10.49], [3.08, 3.09, 8.18], [9.58, 3.11, 4.9], [6.89, 10.53, 1.28], [0.79, 3.83, 9.07], [4.6, 1.37, 1.12], [2.0, 1.29, 2.05], [6.55, 1.71, 10.13], [5.1, 3.72, 9.91], [1.14, 6.85, 5.04], [0.54, 9.07, 4.01], [6.54, 9.82, 5.93], [6.26, 7.98, 1.23], [1.08, 7.76, 7.64], [10.51, 1.0, 4.41]], "Ta": [[8.67, 6.38, 1.26], [0.07, 5.03, 3.13], [3.65, 3.57, 5.72], [2.08, 7.89, 10.48], [6.64, 3.0, 4.83], [3.57, 7.45, 8.1], [8.7, 5.43, 5.44]]}}, "density": {"method": "The volume that VASP's r²SCAN gave after the learned potential's quench.", "known_error": "Against 31 measured amorphous metals it was 3% high on average, and its root-mean-square error in a change was 9%.", "g_per_cm3": 8.86}}